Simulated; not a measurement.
{"formula": "CaGa2TeO6", "space_group": "C2/c", "property": "dielectric response", "method": {"name": "r²SCAN perturbation theory, at 0 K", "program": "dft", "known_error": "In our tests against measurements, in r²SCAN, electronic permittivities of main-group and closed-shell compounds were typically 4% too high (65 crystals)."}, "notes": ["The indices and the reflectance, at normal incidence, hold well below the gap and above the vibrations, and the polarisability is by Clausius and Mossotti's relation. A single permittivity is a mean over directions, and the single index and the reflectance follow from the mean electronic permittivity. The principal indices are listed lowest first, and the birefringence is their spread.", "Tensors have x along a and y in the plane of a and b, and a Born tensor is that of the atom at its site's listed position, with a row for each direction of the field. An element's sites are numbered in the structure's order.", "The listed frequencies are harmonic, at Γ and transverse, with each degenerate set given once, and a negative one is imaginary. Stability away from Γ wasn't calculated.", "The values leave out spin–orbit coupling.", "The remaining notes are on the crystal's structure and ground state.", "The gap in r²SCAN is typically 20 to 30% too narrow, by our tests."], "caution": "Some of these results are doubtful; see the notes after them.", "values": {"static_permittivity": null, "electronic_permittivity": 3.86, "ionic_permittivity": null, "refractive_index": 1.96, "principal_refractive_indices": [1.897, 1.962, 2.032], "birefringence": 0.135, "reflectance_below_the_gap": 0.106, "electronic_polarisability_Å3_per_formula_unit": 15.7, "static_permittivity_tensor": null, "electronic_permittivity_tensor": [[3.87, 0, -0.07], [0, 3.6, 0], [-0.07, 0, 4.11]], "born_charges_e": [{"site": "Ca", "mean": 2.46, "tensor": [[2.12, 0, -0.18], [0, 2.64, 0], [-0.31, 0, 2.63]]}, {"site": "Ga", "mean": 2.99, "tensor": [[3.05, -0.05, 0.11], [-0.41, 2.7, -0.02], [0.07, 0.33, 3.2]]}, {"site": "Te", "mean": 4.42, "tensor": [[3.99, 0, 0.16], [0, 3.64, 0], [0.48, 0, 5.61]]}, {"site": "O1", "mean": -2.14, "tensor": [[-2.62, 1.05, 0.04], [0.63, -2.13, -0.13], [-0.04, -0.3, -1.66]]}, {"site": "O2", "mean": -2.15, "tensor": [[-1.55, -0.26, -0.7], [-0.37, -1.79, -0.13], [-0.59, 0.19, -3.12]]}, {"site": "O3", "mean": -2.14, "tensor": [[-1.94, -0.05, 0.55], [-0.04, -1.93, -0.29], [0.48, -0.23, -2.55]]}], "infrared_active_frequencies_cm-1": [65, 123, 160, 167, 175, 186, 205, 216, 237, 250, 257, 302, 308, 336, 373, 389, 403, 448, 453, 454, 538, 604, 620, 697, 718, 722, 778], "permittivity_that_each_adds": null, "other_optical_frequencies_cm-1": [-64, 89, 90, 115, 120, 136, 150, 188, 201, 210, 217, 241, 286, 291, 301, 312, 341, 363, 396, 416, 454, 473, 486, 541, 605, 631, 654, 712, 732, 781], "highest_polar_longitudinal_frequency_cm-1": 797}, "structure": {"cell": {"a": 10.372, "b": 9.229, "c": 5.845, "beta": 105.66}, "sites": [["Ca", "4e", 0, 0.0985, 0.25], ["Ga", "8f", 0.208, 0.4092, 0.2448], ["Te", "4e", 0, 0.7189, 0.25], ["O", "8f", 0.1032, 0.1244, 0.6601], ["O", "8f", 0.1189, 0.2503, 0.09], ["O", "8f", 0.1766, 0.4393, 0.5343]], "relaxed_in": "r²SCAN", "starting_structure": "a calculated one from the Alexandria database"}, "ground_state": {"method": "r²SCAN", "program": "dft", "energy_above_hull_meV_per_atom": 84, "magnetic_order": "none"}, "notes_on_the_results": {"notes": ["The static permittivity is too unsure to count as a result. A vibration at Γ is imaginary, at 64i cm⁻¹, so in r²SCAN the crystal would distort, unless zero-point motion or heat holds it. The ions' response holds only at a minimum. Moving the atoms along the vibration at 64i cm⁻¹ would lower the space group to P-1. As calculated, the static permittivity would be 8.44 along b, and from 11.0 to 26.2 in the plane of a and c, with a mean of 15.2.", "The lowest optical vibration's kinetic energy is 39% Ca, 30% O and 25% Ga, and the highest one's 97% O.", "By site, the lowest vibration's kinetic energy is 39% Ca, 25% Ga and 17% O3.", "The structure's symmetry forbids piezoelectricity."]}, "run_times": {"this_property": ["r²SCAN DFPT Γ-point phonons, permittivity and Born charges with their ground state (20 atoms, 40 k-points, further k-points of its own for the field's response): 73 s on 16 vCPUs (Intel Xeon)."]}}